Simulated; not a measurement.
{"formula": "CaLaY2Te4", "space_group": "P2/m", "property": "orbital make-up of the electronic states", "method": {"name": "r²SCAN+rVV10, with Löwdin's projections of the states", "program": "our DFT code", "known_error": "In our tests on 61 crystals, our DFT code and VASP agreed within 0.05 eV on a centre and 1 point on a share nine times in ten, but another choice of orbitals often changes a share by 10 to 60% of itself, and typically moves a centre by 0.1 eV, or by 0.3 for an early metal's d and 0.7 for a metal's p."}, "notes": ["Our DFT code projects the states on free atoms' orbitals, made orthogonal by Löwdin's method, and our own script averages over energy, so counts and shares are approximate.", "A shell's centre is the mean energy of the middle 80% of its filled states, over all its element's atoms, and its marks are the means around their 10% and 90% points. Its count includes its share of the bonds, so a formally empty shell has one too.", "Energies are from the Fermi level, and states are counted down to −12 eV, or −17 for La 5d, Y 4d, Te 5s and Te 5p. A shell may have gaps between its marks, so its centre is a mean and needn't be a level. Weight in a distant band can pull a mark far out, and the centre too.", "Densities of states are of both spins, and are converged to about 5%, except beside narrow peaks and in dips. Those at the Fermi level are averaged over about 0.1 eV, so beside a steep edge they take in its tail.", "The rest of the states lies in shells that aren't named, such as most elements' outer s, or in no orbital, as between the atoms. Most metals' empty p shells aren't projected on, so their neighbours' counts and shares take in part of that weight.", "The empty d shell of Ca is projected on for the shares, and not for the counts.", "The d shells of Ca, La and Y are wide enough to take in part of the neighbours' states, so their weight in the filled states and at the Fermi level can be too high.", "The f shell of La is empty in the free atom, so its count is mixed in from other states, and its weight in the filled states and at the Fermi level depends much on the projection.", "These states are calculated without spin–orbit coupling, which would split Te 5p."], "structure": {"cell": {"a": 7.681, "b": 4.407, "c": 7.695, "beta": 109.36}, "sites": [["Ca", "1a", 0, 0, 0], ["La", "1f", 0, 0.5, 0.5], ["Y", "1e", 0.5, 0.5, 0], ["Y", "1g", 0.5, 0, 0.5], ["Te", "2m", 0.262, 0, 0.76], ["Te", "2n", 0.258, 0.5, 0.2471]], "relaxed_in": "r²SCAN+rVV10", "starting_structure": "a calculated one from the Alexandria database"}, "values": {"filled_shells": {"La 5d": {"electrons_per_atom": 2.3, "centre_eV": null, "lower_mark_eV": null, "upper_mark_eV": -0.3}, "La 4f": {"electrons_per_atom": 0.2, "centre_eV": -2.07, "lower_mark_eV": -4.5, "upper_mark_eV": -0.1}, "Y 4d": {"electrons_per_atom": 2.2, "centre_eV": null, "lower_mark_eV": null, "upper_mark_eV": -0.3}, "Te 5s": {"electrons_per_atom": 1.6, "centre_eV": -12.67, "lower_mark_eV": -13.0, "upper_mark_eV": -12.5}, "Te 5p": {"electrons_per_atom": 4.7, "centre_eV": -4.35, "lower_mark_eV": -5.5, "upper_mark_eV": -3.4}}, "states_at_the_fermi_level_per_eV_per_atom": 0.51, "mean_states_per_eV_per_atom_in_ranges_from_the_fermi_level": {"−1.5 to 0 eV": 0.25, "−0.3 to 0 eV": 0.41, "0 to 0.3 eV": 0.57, "0 to 1.5 eV": 1.41}, "shares_at_the_fermi_level_percent": {"Y 4d": 51, "La 5d": 22, "Ca 3d": 7, "Te 5p": 7, "La 4f": 6, "the rest": 7}, "states_at_the_fermi_level_per_eV_per_atom_of_its_element": {"Ca 3d": 0.29, "La 5d": 0.88, "La 4f": 0.24, "Y 4d": 1.04, "Te 5s": 0.005, "Te 5p": 0.068}}, "ground_state": {"method": "r²SCAN+rVV10", "program": "our DFT code", "energy_above_hull_meV_per_atom": 30, "magnetic_order": "none"}, "notes_on_the_results": {"notes": ["Part of La 5d lies far down, among the s bands, which pull its lower mark down to −9.1 eV, and can pull its centre too, which comes out at −3.29 eV, so neither is given as a value.", "Part of Y 4d lies far down, among the s bands, which pull its lower mark down to −9.1 eV, and can pull its centre too, which comes out at −3.29 eV, so neither is given as a value.", "Within 1.5 eV of the Fermi level the density of states, per eV and atom and averaged over about 0.1 eV, is highest (3.74) at +1.40 eV. Within 1.5 eV of the Fermi level it is lowest (0.025) at the lower end of that range."]}, "run_times": {"this_property": ["Our DFT code, r²SCAN+rVV10 single point with density of states, 2 runs (8 atoms, 200 k-points, 1,215-point k-mesh for the density of states): 39 to 45 s each on 16 vCPUs (AMD EPYC).", "Of these, the runs added for the analysis of the shells (methods run: r²SCAN+rVV10) used 12 vCPU-minutes.", "Of these, the runs added for the analysis of the Fermi level (methods run: r²SCAN+rVV10) used 10 vCPU-minutes.", "A calculation may also rest on runs that weren't added for it."]}}